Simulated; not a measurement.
{"title": "Co-reactant's ligand exchange, on α-cristobalite SiO₂(101) with 4.9 single silanols per nm²: first WF₆ binds at O–H and loses F as HF; and in this step H₂ replaces the grafted group's F with H, releasing HF", "sort": "co-reactant's ligand exchange", "process": "Steps of this sort occur in a co-reactant's half-cycle of atomic layer deposition. These molecules and this surface are one of many combinations that were calculated for comparison, and need not be a working process.", "equation": "O–WF₅* + H₂ → O–WHF₄* + HF", "notation": "A star marks what is bound to the surface. The atoms before a grafted atom count the surface's hydrogens that its ligands have taken, and it may be bonded to more.", "surface": "α-cristobalite SiO₂(101) with 4.9 single silanols per nm², carrying the product of O–H* + WF₆ → O–WF₅* + HF. Its W atom is bonded to one O of the face's own", "molecules": ["WF₆, tungsten hexafluoride", "H₂, hydrogen", "HF, hydrogen fluoride"], "series": [{"series": "on α-cristobalite SiO₂(101) with 4.9 single silanols per nm²: first MF₆ binds at O–H and loses F as HF; and in this step H₂ replaces the grafted group's F with H, releasing HF", "what_changes": "the central atom M", "here": "W"}, {"series": "on α-cristobalite SiO₂(101) with 4.9 single silanols per nm²: first WF₆ binds at O–H and loses F as HF; and in this step HY replaces the grafted group's F with Y, releasing HF", "what_changes": "the molecule HY", "here": "H₂"}], "method": {"slab": "The slab was cut from the bulk crystal, with two sheets of tetrahedra. Its lowest layers are held at the bulk's places, and their cut bonds are capped with H. Its top was annealed with the learned potential PET-MAD-S 1.6, and r²SCAN+rVV10 then chose among several forms. The cell has r²SCAN+rVV10's own lattice constants. For this record DFT relaxed all but the 40 held atoms of the slab's 117 (WSi₃₂H₁₅O₆₄F₅), in a periodic cell of 12.86 by 12.86 Å at 99° (1.63 nm²) that is 27.5 Å high.", "dft": "Plane-wave PAW DFT in our DFT code, with a cutoff of 570 eV (around which the plane waves fade out), the Γ point alone, Gaussian smearing of 0.01 eV and a dipole correction. Each gas is one molecule in a box, at the same cutoff. Structures were converged on r²SCAN+rVV10's own forces, to 0.03 eV/Å unless a doubt says otherwise, by our optimiser, in which a learned potential only chooses the next point. Each energy is then a single point with a search for lower electronic states, magnetic ones included. The values in HSE06-D3(BJ), rev-vdW-DF2, RPBE and ωB97M-V are such single points on r²SCAN+rVV10's structures, and not those methods' own minima or saddles. RPBE has no dispersion term, so can put a state that dispersion binds, as it does a large adsorbed molecule, far too high.", "search": "Paths were searched with the potential PET-MAD (PET-MAD-S 1.6, learned from r²SCAN without spin), with D3(BJ) added. From 4 choices of reacting atoms it relaxed 224 poses with the bonds half made, tried to climb from 32 of them to saddles, and drove the bonds from 20 other starts, and found 52 paths, repeats included. A second learned potential made 160 further searches for saddles and relaxed 200 poses of the adsorbed gas. 6 of the lowest paths were then tried in DFT. The record gives one that runs downhill from the gas if there is one, and otherwise the lowest, preferring those without side reactions. Each saddle has a negative curvature in DFT, and was followed down on both sides. A lower path, or another reaction altogether, may exist. Any barrier between the gas and the path's start wasn't searched for in DFT.", "zero_point_terms": "They are harmonic, from the vibrations of 9 atoms at and around the reacting bonds, with all the others held. Each is for r²SCAN+rVV10's own states, and needn't suit a method whose value is between others.", "warnings": "The optimiser's points go through the program's interface for dynamics, which can warn of a trajectory's energy whenever the search jumps to an unrelated structure. A real change of electronic state at a given structure shows against its single point, and is then listed as a doubt."}, "known_errors": ["This sort of step missed our check against measurements. Against 4 measured apparent activation energies, of silanes with silica's OH and of water with Al–CH₃, with zero-point terms added, r²SCAN+rVV10 was off by 0.27 eV on average (31% of their mean size), and too low in 2. On the same structures the error was 0.26 eV (30%) in HSE06-D3(BJ), 0.28 eV (33%) in rev-vdW-DF2, 0.48 eV (56%) in RPBE. Of 5 differences over 0.3 eV between those cases, r²SCAN+rVV10 had the right sign in 3, and was off by 0.45 eV (55%) on average. One reference was measured in supercritical CO₂, and one is our slope through two measured rates. No barrier of a metal precursor, or on a nitride, was checked. As a rough test of energies, one molecule's ligand exchanges in r²SCAN+rVV10 released this share of a whole cycle's measured heat, which includes the film's condensation: 72% for Al₂O₃.", "In 97 random steps of this kind, searched with one potential, a second search with twice the tries found a path more than 0.1 eV lower, or one with no barrier, in 16, where barriers averaged 0.9 eV. Three slower ones hadn't ended, and neither search can find a mechanism that wasn't among its routes.", "On our structures, mostly of non-metals, VASP's single points repeated 133 of r²SCAN+rVV10's barriers to 0.008 eV on average (1% of their mean size), and 159 reaction energies to 0.012 eV (1%). A finer k-mesh moved such values by under 0.01 eV on average (under 1%), and by 0.17 eV at most.", "Energies are electronic ones, extrapolated to no smearing, with no zero-point, thermal or entropy terms and no spin–orbit coupling. They hold for this slab and coverage, and the slab's size wasn't varied for this case."], "reacting_bonds": {"site_and_mechanism": "at the grafted W, with the molecule's hydrogen going straight to the F", "bonds_to_form": ["H119–F115", "W112–H118"], "bonds_to_break": ["H118–H119"], "bonds_free_to_break_or_stay": ["W112–F115"]}, "outcome": "One saddle was found on the path.", "values": [{"quantity": "barrier", "definition": "The energy of the saddle less that of the path's start.", "eV": {"r²SCAN+rVV10": 1.69, "HSE06-D3(BJ)": 1.72, "rev-vdW-DF2": 1.71, "RPBE": 1.78, "ωB97M-V": 1.8}, "agreement": "The slab's 4 methods with dispersion span 0.11 eV, or 7% of r²SCAN+rVV10's value.", "zero_point_term_to_add_eV": {"r²SCAN+rVV10": 0.09}}, {"quantity": "saddle's energy from the gas", "definition": "The energy of the saddle less that of the reactants apart. It's negative where the saddle lies below the gas's level.", "eV": {"r²SCAN+rVV10": 1.61, "HSE06-D3(BJ)": 1.63, "rev-vdW-DF2": 1.64, "RPBE": 1.85, "ωB97M-V": 1.71}, "agreement": "The slab's 4 methods with dispersion agree on the sign, and span 0.10 eV, or 6% of r²SCAN+rVV10's value. RPBE, without dispersion, has the same sign as r²SCAN+rVV10.", "zero_point_term_to_add_eV": {"r²SCAN+rVV10": 0.14}}, {"quantity": "reverse barrier", "definition": "The energy of the saddle less that of the path's end.", "eV": {"r²SCAN+rVV10": 0.65, "HSE06-D3(BJ)": 0.72, "rev-vdW-DF2": 0.56, "RPBE": 0.18, "ωB97M-V": 0.93}, "agreement": "The slab's 4 methods with dispersion span 0.37 eV, or 57% of r²SCAN+rVV10's value.", "zero_point_term_to_add_eV": {"r²SCAN+rVV10": -0.09}}, {"quantity": "largest rise", "definition": "Each method's own largest rise from one state to a later one, between the reactants and the products, among the states that it calculated. In r²SCAN+rVV10 it's from the path's start to the saddle.", "eV": {"r²SCAN+rVV10": 1.69, "HSE06-D3(BJ)": 1.72, "rev-vdW-DF2": 1.71, "RPBE": 1.9, "ωB97M-V": 1.8}, "agreement": "The slab's 4 methods with dispersion span 0.11 eV, or 7% of r²SCAN+rVV10's value.", "zero_point_term_to_add_eV": {"r²SCAN+rVV10": 0.09}}, {"quantity": "adsorption energy", "definition": "The energy of the path's start less that of the reactants apart. It's negative where the gas binds, before it reacts. Only places near the reacting sites were searched.", "eV": {"r²SCAN+rVV10": -0.08, "HSE06-D3(BJ)": -0.09, "rev-vdW-DF2": -0.07, "RPBE": 0.07, "ωB97M-V": -0.09}, "agreement": "The slab's 4 methods with dispersion agree on the sign, and span 0.02 eV. RPBE, without dispersion, has the opposite sign to r²SCAN+rVV10.", "zero_point_term_to_add_eV": {"r²SCAN+rVV10": 0.06}}, {"quantity": "reaction energy", "definition": "The energy of the products apart less that of the reactants apart. It's negative where the step releases energy. The surface after was relaxed from this path's end, and may not be in its lowest form.", "eV": {"r²SCAN+rVV10": 1.53, "HSE06-D3(BJ)": 1.41, "rev-vdW-DF2": 1.58, "RPBE": 1.9, "ωB97M-V": 1.29}, "agreement": "The slab's 4 methods with dispersion agree on the sign, and span 0.29 eV, or 19% of r²SCAN+rVV10's value. RPBE, without dispersion, has the same sign as r²SCAN+rVV10.", "zero_point_term_to_add_eV": {"r²SCAN+rVV10": 0.15}}, {"quantity": "reaction energy before anything leaves", "definition": "The energy of the path's end less that of the reactants apart.", "eV": {"r²SCAN+rVV10": 0.96, "HSE06-D3(BJ)": 0.91, "rev-vdW-DF2": 1.08, "RPBE": 1.67, "ωB97M-V": 0.78}, "agreement": "The slab's 4 methods with dispersion agree on the sign, and span 0.30 eV, or 31% of r²SCAN+rVV10's value. RPBE, without dispersion, has the same sign as r²SCAN+rVV10.", "zero_point_term_to_add_eV": {"r²SCAN+rVV10": 0.23}}, {"quantity": "desorption energy of what leaves", "definition": "The energy of the products apart less that of the path's end. It includes the surface's relaxation afterwards, and no barrier to it was searched for.", "eV": {"r²SCAN+rVV10": 0.57, "HSE06-D3(BJ)": 0.5, "rev-vdW-DF2": 0.51, "RPBE": 0.23, "ωB97M-V": 0.51}, "agreement": "The slab's 4 methods with dispersion agree on the sign, and span 0.07 eV, or 12% of r²SCAN+rVV10's value. RPBE, without dispersion, has the same sign as r²SCAN+rVV10.", "zero_point_term_to_add_eV": {"r²SCAN+rVV10": -0.08}}], "rate_constants": {"about": "log₁₀ of rates in s⁻¹ over one saddle at one site, by harmonic transition-state theory. Each takes its method's energies, and r²SCAN+rVV10's quantum vibrations of the atoms that the zero-point terms cover, with those under 50 cm⁻¹ raised to that. The spread is that of the methods with dispersion. It isn't the whole error, since tunnelling, other paths, anharmonic motion and the other atoms' entropy are left out. None is given where a barrier is too low for the theory, or from a molecule that the method binds by under 3kT. They haven't been checked against measurements, and aren't rates of growth or etching.", "tables": [{"of": "From the gas over the saddle. It's for a free site and an ideal gas at 1 Torr, and holds while adsorbed molecules mostly desorb again. None is given where they would mostly fill the site.", "rates": [{"celsius": 100, "log10_per_second": {"r²SCAN+rVV10": -19.2, "HSE06-D3(BJ)": -19.5, "rev-vdW-DF2": -19.6, "RPBE": -22.5, "ωB97M-V": -20.6}, "spread_in_decades": 1.4}, {"celsius": 200, "log10_per_second": {"r²SCAN+rVV10": -14.4, "HSE06-D3(BJ)": -14.6, "rev-vdW-DF2": -14.8, "RPBE": -17.0, "ωB97M-V": -15.5}, "spread_in_decades": 1.1}, {"celsius": 300, "log10_per_second": {"r²SCAN+rVV10": -11.3, "HSE06-D3(BJ)": -11.5, "rev-vdW-DF2": -11.6, "RPBE": -13.4, "ωB97M-V": -12.2}, "spread_in_decades": 0.9}, {"celsius": 400, "log10_per_second": {"r²SCAN+rVV10": -9.1, "HSE06-D3(BJ)": -9.3, "rev-vdW-DF2": -9.4, "RPBE": -11.0, "ωB97M-V": -9.9}, "spread_in_decades": 0.8}]}, {"of": "Backwards from the path's end over the saddle. The molecule can desorb instead, so this doesn't rank gases by how readily they react.", "rates": [{"celsius": 100, "log10_per_second": {"r²SCAN+rVV10": 5.0, "HSE06-D3(BJ)": 4.1, "rev-vdW-DF2": 6.2, "RPBE": 11.4, "ωB97M-V": 1.2}, "spread_in_decades": 5.0}, {"celsius": 200, "log10_per_second": {"r²SCAN+rVV10": 6.6, "HSE06-D3(BJ)": 5.9, "rev-vdW-DF2": 7.5, "RPBE": 11.6, "ωB97M-V": 3.6}, "spread_in_decades": 3.9}, {"celsius": 300, "log10_per_second": {"r²SCAN+rVV10": 7.7, "HSE06-D3(BJ)": 7.0, "rev-vdW-DF2": 8.4, "RPBE": 11.8, "ωB97M-V": 5.2}, "spread_in_decades": 3.2}, {"celsius": 400, "log10_per_second": {"r²SCAN+rVV10": 8.4, "HSE06-D3(BJ)": 7.9, "rev-vdW-DF2": 9.0, "RPBE": null, "ωB97M-V": 6.3}, "spread_in_decades": 2.7}]}]}, "notes": ["A separate search over sites and conformers found no product of this equation alone that lies more than 0.05 eV below this path's.", "HSE06-D3(BJ)'s values are less sure, since the program warned of the surface after the step (dispersion reference change)."], "states": {"about": "All of these are r²SCAN+rVV10's, unless a key names another method. An atom's number is its place in the cell, and a bonded neighbour is any atom within about 1.3 times the sum of the covalent radii, which at a saddle can be a mere contact. Energies count from the surface before the step, with any arriving gas far away. An imaginary wavenumber is from DFT's curvature along a direction that the optimiser's model gave, so its size is a lower limit. Stiff vibrations are the harmonic ones above 1300 cm⁻¹, of the atoms around the reacting bonds alone. A slab's gap and edges are those of the whole thin slab at its k-points, surface states and underside included, so they aren't the material's own. Where a molecule has no bound empty level, its LUMO is a state of its box. The dipole is the whole cell's, and is positive where its positive end is on top.", "in_order": [{"state": "the surface before the step", "is": "a minimum", "lengths_Å": {"W112–F115": 1.87}, "bonded_neighbours_Å": {"W112": "O105 1.83, F116 1.84, F114 1.84, F113 1.85, F117 1.86, F115 1.87", "F115": "W112 1.87"}, "bader_charges_e": {"W112": 3.46, "F115": -0.63}, "gap_eV": {"r²SCAN+rVV10": 3.39, "HSE06-D3(BJ)": 4.57}, "band_edges_from_the_vacuum_eV": {"r²SCAN+rVV10": {"highest_filled": -8.51, "lowest_empty": -5.12}, "HSE06-D3(BJ)": {"highest_filled": -9.4, "lowest_empty": -4.84}}, "dipole_e_Å": -0.3}, {"state": "the arriving gas", "is": "a molecule of H₂", "lengths_Å": {"H118–H119": 0.74}, "stiff_vibrations_per_cm": [4432], "bonded_neighbours_Å": {"H118": "H119 0.74", "H119": "H118 0.74"}, "bader_charges_e": {"H118": 0.0, "H119": 0.0}, "homo_lumo_gap_eV": {"r²SCAN+rVV10": 10.91, "HSE06-D3(BJ)": 11.49}}, {"state": "the path's start", "is": "a minimum", "energy_eV": -0.08, "lengths_Å": {"H119–F115": 3.06, "W112–H118": 3.69, "H118–H119": 0.74, "W112–F115": 1.87}, "stiff_vibrations_per_cm": [4399], "bonded_neighbours_Å": {"W112": "O105 1.83, F116 1.84, F114 1.84, F113 1.85, F117 1.86, F115 1.87", "F115": "W112 1.87", "H118": "H119 0.74", "H119": "H118 0.74"}, "bader_charges_e": {"W112": 3.46, "F115": -0.63, "H118": 0.0, "H119": 0.0, "sum over the atoms from the gas": 0.01}, "gap_eV": {"r²SCAN+rVV10": 3.4, "HSE06-D3(BJ)": 4.58}, "dipole_e_Å": -0.3}, {"state": "the saddle", "is": "a saddle", "energy_eV": 1.61, "lengths_Å": {"H119–F115": 1.11, "W112–H118": 1.85, "H118–H119": 1.04, "W112–F115": 2.29}, "angles_deg": {"H118–H119–F115": 147, "W112–F115–H119": 66, "H119–H118–W112": 88, "F115–W112–H118": 59}, "imaginary_wavenumber_per_cm": 419, "stiff_vibrations_per_cm": [1809, 1913], "bonded_neighbours_Å": {"W112": "O105 1.82, F113 1.84, F116 1.84, F114 1.86, F117 1.88, F115 2.29, H118 1.85, H119 2.09", "F115": "H119 1.11, W112 2.29", "H118": "W112 1.85", "H119": "F115 1.11, W112 2.09"}, "bader_charges_e": {"W112": 3.28, "F115": -0.68, "H118": -0.33, "H119": 0.53}, "gap_eV": {"r²SCAN+rVV10": 3.66, "HSE06-D3(BJ)": 4.85}, "dipole_e_Å": -0.28}, {"state": "the path's end", "is": "a minimum", "energy_eV": 0.96, "lengths_Å": {"H119–F115": 0.95, "W112–H118": 1.68, "H118–H119": 2.81, "W112–F115": 3.9}, "stiff_vibrations_per_cm": [2079, 3555], "bonded_neighbours_Å": {"W112": "H118 1.68, O105 1.84, O97 2.46, F116 1.84, F114 1.86, F117 1.89, F113 1.95", "F115": "H119 0.95", "H118": "W112 1.68", "H119": "F115 0.95"}, "bader_charges_e": {"W112": 3.13, "F115": -0.77, "H118": -0.21, "H119": 0.75}, "gap_eV": {"r²SCAN+rVV10": 3.52, "HSE06-D3(BJ)": 4.77}, "dipole_e_Å": -0.39, "other_bonds_since_the_reactants": "O97–W112 formed"}, {"state": "the surface after the step", "is": "a minimum", "lengths_Å": {"W112–H118": 1.68}, "stiff_vibrations_per_cm": [2074], "bonded_neighbours_Å": {"W112": "H118 1.68, F116 1.85, F114 1.86, F117 1.89, F113 1.90, O105 1.85", "H118": "W112 1.68"}, "bader_charges_e": {"W112": 3.14, "H118": -0.21}, "gap_eV": {"r²SCAN+rVV10": 3.74, "HSE06-D3(BJ)": 4.92}, "band_edges_from_the_vacuum_eV": {"r²SCAN+rVV10": {"highest_filled": -8.41, "lowest_empty": -4.67}, "HSE06-D3(BJ)": {"highest_filled": -9.24, "lowest_empty": -4.32}}, "dipole_e_Å": -0.4}, {"state": "the leaving gas", "is": "a molecule of HF", "lengths_Å": {"H119–F115": 0.92}, "stiff_vibrations_per_cm": [4094], "bonded_neighbours_Å": {"F115": "H119 0.92", "H119": "F115 0.92"}, "bader_charges_e": {"F115": -0.72, "H119": 0.72}, "homo_lumo_gap_eV": {"r²SCAN+rVV10": 9.74, "HSE06-D3(BJ)": 10.74}}]}, "structures": {"about": "Positions in Å of the reacting groups and the atoms that hold them, with the vacuum along +z. The slab is periodic in its plane, so two bonded atoms may be printed a cell apart. The minima and saddles are r²SCAN+rVV10's.", "the path's start": "O97 5.07 8.07 13.88; O105 4.90 11.68 14.23; W112 4.43 11.53 16.00; F113 3.91 11.50 17.77; F114 5.67 12.79 16.48; F115 3.12 12.84 15.75; F116 5.62 10.16 16.31; F117 3.11 10.25 15.67; H118 4.91 15.08 15.14; H119 4.51 15.30 14.55", "the saddle": "O97 5.03 8.07 13.88; O105 4.95 11.65 14.21; W112 4.69 11.55 16.01; F113 4.14 12.05 17.69; F114 6.47 11.85 16.47; F115 3.06 13.07 15.52; F116 5.32 9.84 16.32; F117 3.07 10.61 15.84; H118 5.06 13.36 15.92; H119 4.06 13.52 15.71", "the path's end": "O97 5.35 8.25 13.88; O105 4.86 11.39 14.05; W112 4.65 10.11 15.35; F113 3.11 11.12 16.01; F114 6.50 9.93 15.40; F115 2.93 13.60 15.53; F116 4.60 8.78 16.63; F117 3.11 9.26 14.63; H118 5.09 11.10 16.63; H119 2.94 12.68 15.73"}, "run_times": ["search for the lowest product with the learned potential PET-MAD and D3(BJ), 2 runs (119 atoms): 381 to 602 s each on 16 vCPUs (AMD EPYC, Intel Xeon).", "first guesses at the step's saddles with the learned potential PET-MAD and D3(BJ), 2 runs (119 atoms): 265 to 323 s each on 16 vCPUs (Intel Xeon).", "relaxations with a learned potential, and not DFT, 3 runs (117 to 119 atoms): 22 to 53 s each on one shared H100.", "checks of the proposed structures with the learned potential PET-MAD and D3(BJ), 3 runs (119 atoms): 38 to 178 s each on 8 vCPUs (AMD EPYC, Intel Xeon).", "r²SCAN+rVV10 relaxation in our DFT code, with the learned potential PET-MAD choosing the steps, 15 runs (112 to 119 atoms): 35 to 208 s each on 16 vCPUs (AMD EPYC, Intel Xeon).", "r²SCAN+rVV10 single point in our DFT code, with a search for lower electronic states, 18 runs (112 to 119 atoms): 46 to 213 s each on 16 vCPUs (AMD EPYC, Intel Xeon, Intel Xeon 6975P-C).", "r²SCAN+rVV10 relaxation of a molecule in our DFT code, with the learned potential PET-MAD choosing the steps, 3 runs (2 to 7 atoms): 12 to 32 s each on 8 vCPUs (AMD EPYC, Intel Xeon).", "r²SCAN+rVV10 single point of a molecule in our DFT code, with a search for lower electronic states, 3 runs (2 to 7 atoms): 16 to 31 s each on 8 vCPUs (AMD EPYC, AMD EPYC 9755).", "search for the step's paths with the learned potential PET-MAD and D3(BJ) (119 atoms): 1,775 s on 16 vCPUs (Intel Xeon).", "searches for saddles and their ends with a learned potential, and not DFT, 3 runs (119 atoms): 31 to 94 s each on one shared H100.", "turning groups about their bonds, with no energies: 2 s on 4 vCPUs (Intel Xeon).", "r²SCAN+rVV10 search for saddles and their ends in our DFT code, with the learned potential PET-MAD choosing the steps (119 atoms): 1,121 s on 16 vCPUs (AMD EPYC).", "rev-vdW-DF2 single point of a molecule in our DFT code, with a search for lower electronic states, 2 runs (2 atoms): 9 to 24 s each on 8 vCPUs (AMD EPYC, Intel Xeon).", "RPBE single point of a molecule in our DFT code, with a search for lower electronic states, 2 runs (2 atoms): 6 to 13 s each on 8 vCPUs (AMD EPYC, Intel Xeon).", "HSE06-D3(BJ) single point of a molecule in our DFT code, with a search for lower electronic states, 2 runs (2 atoms): 9 to 27 s each on 8 vCPUs (AMD EPYC, Intel Xeon).", "ωB97M-V single point of a molecule in our DFT code, with a search for lower electronic states, 2 runs (2 atoms): 73 to 103 s each on 8 vCPUs (Intel Xeon).", "rev-vdW-DF2 single point in our DFT code, with a search for lower electronic states (117 atoms): 36 s on 16 vCPUs (AMD EPYC).", "RPBE single point in our DFT code, with a search for lower electronic states (117 atoms): 98 s on 16 vCPUs (Intel Xeon).", "HSE06-D3(BJ) single point in our DFT code, with a search for lower electronic states (117 atoms): 23 s on one H100.", "ωB97M-V single point in our DFT code, with a search for lower electronic states (117 atoms): 27 s on one H100.", "rev-vdW-DF2 single points on 4 structures in our DFT code, with a search for lower electronic states (119 atoms): 216 s on 16 vCPUs (AMD EPYC).", "RPBE single points on 4 structures in our DFT code, with a search for lower electronic states (119 atoms): 246 s on 16 vCPUs (Intel Xeon).", "HSE06-D3(BJ) single points on 4 structures in our DFT code, with a search for lower electronic states (119 atoms): 1,295 s on 16 vCPUs (AMD EPYC).", "ωB97M-V single points on 4 structures in our DFT code, with a search for lower electronic states (119 atoms): 7,608 s on 16 vCPUs (Intel Xeon).", "r²SCAN+rVV10 force constants by finite differences in our DFT code, 5 runs (117 to 119 atoms): 374 to 945 s each on 16 vCPUs (AMD EPYC, Intel Xeon).", "r²SCAN+rVV10 force constants by finite differences in our DFT code, 2 runs (2 atoms): 24 to 38 s each on 8 vCPUs (AMD EPYC, AMD EPYC 9755)."]}